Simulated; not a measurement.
{"formula": "BiGeSbO6", "space_group": "P312", "property": "lattice thermal conductivity", "of": {"temperature_K": 600}, "method": {"name": "the phonons' Boltzmann equation with three-phonon, four-phonon and isotope scattering, and wave-like tunnelling between branches, on forces from r²SCAN", "program": "The DFT code, phono3py 4.13 and FourPhonon 1.3, with our own scripts for the force constants", "known_error": "In our test of r²SCAN near 300 K on 44 crystals that are bonded in three dimensions, it lay typically 13% above single crystals' measured values and 50% above polycrystals', and one in ten was off by a factor of 2."}, "notes": ["The crystal is taken as perfectly ordered, and any mixing of its elements on one kind of site, as in a solid solution, would usually lower the conductivity, and greatly if their masses differ widely.", "The conductivity is a mean over directions, for the perfect lattice as it is at 0 K, whether or not that survives to this temperature.", "The force constants were fitted to the forces in 158 randomly displaced supercells, with Born charges found by perturbation theory with r²SCAN.", "The strongest bonds set the cubic forces' share, which says little of a loosely held atom.", "The carriers' medians are weighted by the heat that each mode carries, and that of the free path needn't be the product of the other two. These medians follow whichever modes still carry the heat, so more scattering can raise them.", "Branches are counted from the lowest at each wavevector.", "The phonons' mesh has 1,331 wavevectors, and a listed mode's share of the heat is that of all its equivalent wavevectors together. The modes nearest Γ also stand for the longer waves that the mesh misses, so their shares, and those of the lowest frequencies, depend on the mesh.", "Tunnelling between branches is in the conductivity, and is left out of the shares of the heat and of the medians.", "Wavevectors q are in the reciprocal axes of the conventional cell.", "The vibrations are calculated without spin–orbit coupling, which can shift them with such heavy atoms.", "The remaining notes are on the crystal's structure and ground state.", "With spin–orbit coupling a gap in r²SCAN is usually too narrow, so it needn't be nearer the real one than the gap without."], "structure": {"cell": {"a": 5.139, "c": 5.016}, "sites": [["Bi", "1a", 0, 0, 0], ["Ge", "1d", "1/3", "2/3", 0.5], ["Sb", "1f", "2/3", "1/3", 0.5], ["O", "6l", 0.0118, 0.3778, 0.2868]], "relaxed_in": "r²SCAN", "starting_structure": "a calculated one, made by putting other elements into a structure from the Materials Project or the Crystallography Open Database and relaxing it with the learned potential PET-OMat"}, "values": {"conductivity_W_per_m_K": 3.3, "conductivity_by_axis_W_per_m_K": {"a": 3.6, "b": 3.6, "c": 2.6}, "isotopically_pure_conductivity_W_per_m_K": 3.3, "conductivity_in_100_nm_grains_W_per_m_K": 2.8, "conductivity_by_axis_within_one_100_nm_grain_W_per_m_K": {"a": 3.1, "b": 3.1, "c": 2.2}, "frequency_below_which_heat_is_carried_in_100_nm_grains_cm-1": {"50%": 98, "90%": 434}, "percent_of_heat_by_the_lowest_three_branches_in_100_nm_grains": 49, "lattice_thermal_diffusivity_mm2_per_s": 1.1, "isochoric_heat_capacity_MJ_per_m3_K": 2.99, "heat_carriers": {"median_free_path_nm": 7.0, "median_speed_km_per_s": 2.5, "median_lifetime_ps": 3.6, "percent_of_heat_capacity_that_carries_half_the_heat": 2.2}, "frequency_below_which_heat_is_carried_cm-1": {"50%": 72, "90%": 361}, "percent_of_heat_by_frequency_cm-1": {"0 to 100": 59, "100 to 200": 18, "200 to 300": 7, "300 to 400": 7, "400 to 500": 4, "500 to 600": 3, "over 600": 2}, "percent_of_heat_by_branch": {"1": 22, "2": 16, "3": 19, "4": 7, "5": 3, "6": 4, "7 to 27": 29}, "modes_that_carry_the_most_heat": [{"branch": 1, "at": "q = (1/11, 0, 1/11)", "equivalent_wavevectors": 12, "frequency_cm-1": 27, "speed_km_per_s": 3.2, "lifetime_ps": 27, "percent_of_heat": 5.0}, {"branch": 3, "at": "q = (1/11, 0, 0)", "equivalent_wavevectors": 6, "frequency_cm-1": 44, "speed_km_per_s": 6.2, "lifetime_ps": 12, "percent_of_heat": 4.9}, {"branch": 2, "at": "q = (1/11, 0, 1/11)", "equivalent_wavevectors": 12, "frequency_cm-1": 29, "speed_km_per_s": 3.2, "lifetime_ps": 19, "percent_of_heat": 3.5}, {"branch": 3, "at": "q = (1/11, 0, 1/11)", "equivalent_wavevectors": 12, "frequency_cm-1": 52, "speed_km_per_s": 5.5, "lifetime_ps": 5.8, "percent_of_heat": 3.2}, {"branch": 1, "at": "q = (1/11, 0, 0)", "equivalent_wavevectors": 6, "frequency_cm-1": 18, "speed_km_per_s": 2.5, "lifetime_ps": 45, "percent_of_heat": 3.0}, {"branch": 2, "at": "q = (1/11, 0, 0)", "equivalent_wavevectors": 6, "frequency_cm-1": 25, "speed_km_per_s": 3.5, "lifetime_ps": 15, "percent_of_heat": 2.0}, {"branch": 3, "at": "q = (0, 0, 1/11)", "equivalent_wavevectors": 2, "frequency_cm-1": 30, "speed_km_per_s": 4.9, "lifetime_ps": 21, "percent_of_heat": 1.8}, {"branch": 3, "at": "q = (1/11, 1/11, 0)", "equivalent_wavevectors": 6, "frequency_cm-1": 72, "speed_km_per_s": 5.1, "lifetime_ps": 5.6, "percent_of_heat": 1.1}], "heat_capacity_weighted_anharmonic_linewidth_percent_of_frequency": 3.2, "cubic_forces_at_classical_thermal_displacements_percent_of_harmonic": 19, "four_phonon_percent_of_heat_carrying_phonons_scattering": 14, "tunnelling_percent_of_conductivity": 15}, "ground_state": {"method": "r²SCAN", "program": "dft", "energy_above_hull_meV_per_atom": 4, "magnetic_order": "none"}, "notes_on_the_results": {"notes": ["The conductivity would be 15% higher without four-phonon scattering, and 1% lower in the relaxation-time approximation.", "Our own correction for the longest sound waves, which phono3py's mesh samples poorly, gives 9% of the conductivity.", "The grains' walls are taken to scatter every phonon. The conductivity in grains includes 0.48 W/(m K) of tunnelling, which was calculated again with the walls' scattering added to the modes' widths. The values by axis within one grain include tunnelling.", "Tunnelling isn't calculated again for the mean values without four-phonon scattering and with one isotope of each element, but is held at 0.48 W/(m K).", "By the fitted force constants, the lowest optical mode at Γ is 102 cm⁻¹, moving the atoms mostly perpendicular to c, with 58% of its kinetic energy on Bi, 17% on Sb and 16% on O; and the lowest mode of the waves that double the cell, at L, is 50 cm⁻¹, moving the atoms mostly perpendicular to c, with 64% of its kinetic energy on Bi, 17% on Sb and 10% on O. A mode can be low because its atoms are heavy, so these shares needn't show which atom is held most loosely.", "A separate calculation of its harmonic spectrum, by frozen waves, found no imaginary mode at its own wavevectors.", "The remaining notes are on the crystal's structure and ground state.", "Without spin–orbit coupling, a wide gap in r²SCAN of an oxide of Bi is typically within about 10% of the measured edge of absorption."]}, "run_times": {"this_property": ["Drawing of randomly displaced supercells: 1 s on 4 vCPUs (Intel Xeon).", "r²SCAN single point, 148 runs: from 9 s (27 atoms, 2×2×2 k-mesh) to 28 s (45 atoms, 2×2×2 k-mesh) on 4 vCPUs (AMD EPYC), summing to 42 min.", "r²SCAN single point, 14 runs (45 atoms, 12 k-points): 8 to 10 s each on 16 vCPUs (AMD EPYC), summing to 2.1 min.", "r²SCAN DFPT permittivity and Born charges with their ground state (9 atoms, 96 k-points, further k-points of its own for the field's response): 29 s on 4 vCPUs (AMD EPYC).", "phono3py and FourPhonon, phonon Boltzmann transport with three-phonon scattering and randomly sampled four-phonon processes, after a fit of force constants to given forces (9 atoms, 1,331 three-phonon q-points): 4.8 min on 16 vCPUs (AMD EPYC).", "Together these used 4.7 vCPU-hours."]}}